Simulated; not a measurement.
{"formula": "Pa2Co4GaP3", "space_group": "P-4m2", "property": "magnetic ground state among collinear orders", "method": {"name": "r²SCAN", "program": "dft", "known_error": "On metals of V to Ni other than oxides and halides in our tests, it told rightly whether a magnet has a net moment or is an antiferromagnet in 82 of 96, made strong magnets' net moments 14% too large on average, and gave moments to 13 of 22 that have no magnetic order. Its competing phases and elements may have used any of our builds. Put on one zero, their energies agreed within 0.13 meV per atom in nine of ten, but about one magnetic run in fifty ended in another state."}, "notes": ["The moments are spins alone, and a site's is that within a sphere whose radius is about 0.4 of its atom's shortest bond.", "A label such as Co1 counts that element's sites, in the structure's order.", "The values with spin–orbit coupling rest on a further run, with no atom moved and the spins started along c. All the others leave it out.", "Few compounds of Pa have been made, so a missing competing phase is likelier than usual.", "Plain r²SCAN's moments in the antiferromagnetic metals that we tested were about right where the measured ones are large, but 1 to 2 μB too high where those are about 2 μB or less. Plain r²SCAN also gives moments, small or large, to many metals that have no magnetic order.", "DFT can miss strong correlation in the 5f bands of protactinium, so the real states at the Fermi level may be quite different."], "caution": "Some of these results are doubtful; see the notes after them.", "structure": {"cell": {"a": 3.905, "c": 9.268}, "sites": [["Pa", "2g", 0, 0.5, 0.2447], ["Co", "1a", 0, 0, 0], ["Co", "1b", 0.5, 0.5, 0], ["Co", "2g", 0, 0.5, 0.6354], ["Ga", "1c", 0.5, 0.5, 0.5], ["P", "1d", 0, 0, 0.5], ["P", "2g", 0, 0.5, 0.8716]], "relaxed_in": "r²SCAN", "starting_structure": "a calculated one from the Alexandria database"}, "values": {"magnetic_order": "antiferromagnetic", "kind_of_order_is_decided_in_this_method": false, "net_moment_μB_per_formula_unit": 0.0, "site_moments_μB": {"Pa": [0.15, -0.15], "Co1": [0.96, -0.96], "Co2": [0.96, -0.96]}, "with_spin_orbit": {"sizes_of_spin_moments_μB": {"Pa": 0.14, "Co": {"from": 0.01, "to": 0.95}}}, "without_it_on_the_same_k_points": {"sizes_of_spin_moments_μB": {"Pa": 0.15, "Co": {"from": 0.02, "to": 0.97}}}, "list_of_orders": [{"order": "the ground state's order (spins opposed in none of the Co1–Co2 pairs at 2.76 Å, none of the Co1–Co1 pairs at 3.91 Å and all at 9.27 Å)", "energy_meV_per_magnetic_atom": -2.0}, {"order": "parallel spins", "energy_meV_per_magnetic_atom": 0}, {"order": "spins opposed in 1/4 of the Co1–Co2 pairs at 2.76 Å, half of the Co1–Co1 pairs at 3.91 Å and none at 9.27 Å", "energy_meV_per_magnetic_atom": 48}]}, "ground_state": {"method": "r²SCAN", "program": "dft", "energy_above_hull_meV_per_atom": 0}, "notes_on_the_results": {"notes": ["By their coarse meshes of k-points, the list's energies can be several meV off.", "The magnetic order is undecided, since the lowest states are too close to rank with confidence. One of them has a net moment of 1.4 μB per formula unit, and the values are for another. Spins are parallel out to 8.73 Å, and opposed in all of the Co1–Co1 pairs at 9.27 Å and in all of the Co2–Co2 pairs at 9.27 Å. The spins form alternating (001) layers, 9.3 Å apart.", "This is the lowest state found from 11 collinear starts. The list's distances and energies, per magnetic atom, are from rougher runs with fewer k-points, on the structure relaxed from parallel spins. With the full k-points, and relaxed only where that promised a gain, this state lies 1.2 meV per magnetic atom below parallel spins. Relaxing this order promised next to no gain, so its structure is the one to which the parallel start relaxed. The list leaves out further states, from +88 up. The atoms that count as magnetic here are half of the Co."]}}